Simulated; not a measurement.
{"material": "amorphous C₅₄Si₄₆ at 2.598 g/cm³", "nominal_atomic_percent": {"C": 54.0, "Si": 46.0}, "how_its_cells_were_made": "Learned potentials (NEPs) cooled 6 melts of about 100 atoms (starting temperature 3700 to 4100 K) at 8.1 to 36 K/ps, at the stated density. Of several coolings of each, the amorphous one of lowest energy was annealed by the learned potential PET-MAD. The amorphous ones were 6 from the NEP fitted to PBEsol. VASP, in r²SCAN+rVV10 without spin, then relaxed each glass's atoms at 0 K. Springs hindered gas molecules from forming while it was hot. The density is an input. So fast a quench leaves far more dangling bonds than a real film has, and the composition may really crystallise or unmix.", "cell": "Number 2 of 6. One cell's values scatter about the glass's.", "atoms_in_the_cell": {"C": 54, "Si": 46}, "structure": {"method": "A learned potential's quench, last relaxed in r²SCAN+rVV10 by our DFT code.", "cubic_cell_side_angstrom": 10.744, "positions_angstrom": {"C": [[5.36, 2.16, 5.33], [0.99, 5.2, 7.45], [8.86, 1.85, 1.13], [8.63, 8.54, 0.19], [3.88, 5.84, 0.61], [1.66, 8.8, 9.97], [10.09, 7.87, 8.75], [6.57, 1.18, 3.12], [1.71, 6.78, 5.1], [5.11, 2.05, 0.02], [0.67, 1.75, 2.95], [4.49, 7.32, 6.75], [9.3, 10.51, 8.1], [8.09, 5.29, 10.51], [6.57, 4.47, 6.89], [2.41, 1.29, 5.63], [1.62, 6.28, 7.95], [6.31, 7.28, 1.02], [0.83, 5.38, 10.47], [1.57, 9.72, 3.87], [9.9, 8.72, 5.53], [8.34, 2.27, 10.69], [6.34, 1.09, 8.35], [10.02, 7.34, 3.25], [9.72, 1.53, 5.47], [0.85, 2.86, 0.1], [9.42, 5.42, 5.47], [0.66, 10.2, 10.33], [4.39, 9.73, 4.79], [0.22, 4.12, 10.16], [7.34, 10.47, 5.69], [6.93, 7.11, 5.28], [4.68, 5.13, 10.5], [3.77, 8.87, 1.76], [3.67, 1.06, 2.74], [1.82, 5.75, 2.5], [7.17, 4.41, 3.33], [1.76, 9.15, 6.98], [1.43, 3.81, 4.94], [2.91, 0.55, 8.92], [6.21, 8.45, 9.06], [1.24, 10.59, 1.03], [2.72, 3.94, 4.5], [8.65, 2.68, 5.03], [7.37, 6.96, 2.16], [4.0, 2.88, 8.18], [9.16, 10.1, 2.92], [6.62, 10.66, 0.74], [0.83, 2.05, 8.03], [9.18, 3.3, 7.95], [9.78, 4.44, 2.31], [4.63, 6.65, 3.61], [2.34, 3.14, 0.56], [6.84, 7.08, 8.74]], "Si": [[4.6, 1.28, 9.05], [6.87, 2.67, 4.19], [3.66, 2.2, 4.48], [0.76, 2.03, 4.83], [6.26, 6.28, 6.98], [2.57, 1.81, 7.47], [6.76, 8.92, 0.1], [2.92, 5.83, 3.93], [8.99, 10.36, 4.88], [2.47, 10.18, 5.5], [4.58, 7.23, 1.76], [9.85, 1.52, 7.41], [4.74, 8.58, 8.1], [5.11, 7.94, 5.04], [8.32, 4.07, 6.49], [0.32, 10.65, 2.72], [7.44, 10.62, 7.46], [7.92, 0.48, 2.05], [10.44, 9.01, 7.25], [8.85, 7.2, 5.03], [6.35, 6.0, 10.28], [2.44, 9.25, 0.78], [8.57, 7.09, 9.63], [5.87, 0.33, 4.8], [6.77, 1.34, 10.18], [0.1, 5.88, 2.56], [3.42, 9.94, 3.19], [8.96, 4.24, 4.03], [6.46, 6.12, 3.7], [8.82, 8.27, 2.14], [0.86, 7.07, 9.49], [1.22, 1.21, 9.66], [10.4, 2.74, 1.73], [2.25, 5.01, 0.95], [2.5, 7.37, 6.67], [8.1, 5.18, 1.72], [9.73, 9.51, 9.75], [8.9, 3.79, 9.75], [0.2, 3.75, 8.26], [2.68, 9.54, 8.56], [5.54, 2.97, 7.08], [4.0, 3.41, 10.1], [0.61, 8.17, 4.35], [5.3, 1.07, 1.68], [0.6, 5.33, 5.62], [2.2, 1.62, 1.79]]}}, "density": {"method": "It's an input.", "g_per_cm3": 2.6}, "pressure": {"method": "The static pressure at that density, in r²SCAN+rVV10 by our DFT code.", "known_error": "It was within 1.5 GPa of VASP's in 19 films. It depends on the quench, and isn't a prediction of a deposited film's stress.", "gpa": -9.0}, "thermal_conductivity": {"method": "Calculated by the harmonic theory of Allen and Feldman, in r²SCAN+rVV10 without spin, by our plane-wave PAW DFT code. That relaxed the cell's atoms again at its volume, to 0.003 eV/Å, and found its force constants by perturbation theory, at 500 eV and the k-point (¼, ¼, ¼). They were interpolated to 4×4×4 wavevectors, with the long-ranged forces of the Born charges. A mode's diffusivity sums its couplings to the others by the heat flux, and we gave that sum's delta function a Gaussian's standard deviation of 1.7 meV, which is four spacings of the lower half of the modes. The modes have Bose–Einstein statistics, and the structure is frozen at every temperature. Anharmonicity, the long free paths of sound waves, any electrons' heat and a film's interfaces are left out.", "known_error": "It failed its check, and can read far too low. For 17 films of silicon nitride, silicon and carbon at room temperature, it gave a median 0.7 of the measured value, and 0.4 to 1.0 for eight in ten. It told them apart no better than one constant does. Hydrogenated silicon came out at a third of the measured value, and a bulk diamond-like carbon at under a tenth. Three carbon films read 0.8 to 1.5 at room temperature, and 0.4 to 0.9 at 100 K.", "cautions": ["Some of these results are doubtful; see the notes after them."], "at_300_k_w_per_m_k": 1.29, "along_x_y_and_z_at_300_k_w_per_m_k": [1.34, 1.25, 1.28], "by_temperature_w_per_m_k": {"100 K": 0.509, "150 K": 0.815, "200 K": 1.03, "250 K": 1.18, "300 K": 1.29, "400 K": 1.42, "500 K": 1.49, "600 K": 1.53}, "notes_on_the_results": {"cautions": ["In this cell, halving or doubling the Gaussian changes the value at 300 K by 11%.", "In this cell, halving or doubling the Gaussian changes the value at 100 K by 23%."]}}, "dielectric_response": {"method": "Perturbation theory in r²SCAN+rVV10 by our DFT code, on a shifted 2×2×2 mesh, with the ions' part from the harmonic modes at Γ. One soft mode can dominate that part in a cell.", "known_error": "These weren't checked against measurements, and defect levels in a quenched cell's gap can inflate them. In 16 cells the electronic constant was a median 7% above that of a method in VASP, and the static one 11%.", "electronic_dielectric_constant": 7.85, "static_dielectric_constant": 12.5, "mean_born_charges_e": {"C": -2.26, "Si": 2.65}}, "run_times": ["r²SCAN+rVV10 relaxation, perturbation theory with a field and Allen–Feldman sums in our DFT code (100 atoms): 597 s on 16 vCPUs (AMD EPYC)."]}